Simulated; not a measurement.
{"film": "amorphous Ga–Zn oxide (Ga:Zn = 1:2)", "defect": "an oxygen vacancy", "method": "Plane-wave PAW DFT in VASP 6.6.1, with the potentials In_d, Ga_d_GW, Zn, O and H, at 450 eV, in a periodic amorphous cell of about 72 metal atoms, made self-consistent at the one k-point (¼, ¼, ¼). Each run begins with a rough one in PBEsol, which in a charged cell gives a BRMIX warning, as it starts from neutral atoms. Every run is a single point at a structure that r²SCAN relaxed in our DFT code, in a cell that a learned potential had quenched. A defect's structure is a minimum from a search about one site. It needn't be the lowest there, nor its charge the stable one. The cell has one defect for about 100 O, and a uniform background cancels any charge. Its O are matched to the perfect film's by the least movement, which also names any vacant site, and a distance from the defect is from the nearest of that site and its H. The O K edge is the absorption of X-rays by one O's 1s electron, in the dipole approximation, as the mean of three polarisations. The cell is made self-consistent, without spin, with a whole 1s electron or half of one taken from that O and from the cell, in the meta-GGA r²SCAN or LAK. With that density held, the empty levels are found at four special k-points. A line's energy is its level, plus the cost in total energy of the whole hole in the same functional, plus one constant for each method, which puts crystalline ZnO's highest peak at 537.6 eV, the median of seven published spectra, which span 1.1 eV. Lines are Gaussians, 1 eV wide at half height, and there are no vibrations or excitations of a second electron. Everything is for 528 to 548 eV. The edge is where the cross-section first reaches 0.25 Mb, the mean energy is weighted by it, and a peak is a maximum that stands out by 3% of the highest. An initial-state shift is the depth of r²SCAN's 1s level with no hole, less the mean in the perfect cell. For that, the levels of the half of the atoms that lie furthest from the defect are aligned with the perfect cell's. The O is the hydroxyl's, or at a vacancy the one within 4 Å whose level the vacancy changes most, up or down. It's compared with the O at the same site of the perfect film. A film's spectrum would be the mean over all its O. In, Ga and Zn count as bonded to O within 2.65, 2.35 and 2.5 Å, and to H within 2.45, 2.2 and 2.25, and H to O within 1.3.", "film's_making": "The film is modelled by 7 cubic, periodic and stoichiometric cells of 156 atoms, with no surface and no hydrogen of their own. A learned potential cooled each from a melt, at 30 K/ps from 1,900 to 700 K, at no pressure. Most compositions were cooled more slowly, but those like this one then tend to crystallise. 1 more of this film's cells was dropped for beginning to crystallise. r²SCAN relaxed the cells to zero pressure, though a cube keeps a shear stress of about 1 GPa, and aged them: it put a vacancy (neutral, and +2) or a proton at each O, or a hydride beside each metal atom, relaxed, undid that and relaxed again, and kept any form that was over 0.04 eV lower with no O–O or metal–metal bond. A wider search can still find lower ones. A sputtered or ALD film isn't made so, and its structure may differ.", "known_errors": "At three sites in r²SCAN with a whole hole, a 3×3×3 mesh in place of the four k-points changed the cross-section by 1% on average, and moved the edge and peaks by at most 0.1 eV, though a faint peak can come or go. No larger cell was tried, and no second code has repeated a spectrum.", "lab_check": "Six measured peaks of crystalline β-Ga₂O₃, In₂O₃ and Mg(OH)₂ were compared with our nearest ones. On the scale that we had fixed beforehand, from the highest peaks of ZnO and MgO, r²SCAN's with a whole hole were 1.0 eV off on average, or 30% of the peaks' spacing, which misses our bar of 15%. That matched different peaks of MgO, so after seeing the spectra we set the scale here on ZnO alone. On it the miss is 0.5 eV (15%) with a whole hole in either functional, which is no fresh test. Half a hole does as well on the oxides, but gives no separate first peak in the hydroxide. The heights weren't checked, and we found no measured spectrum of a film like these or of a defect.", "series": "O K edges: oxygen vacancies in amorphous Ga–Zn oxide (Ga:Zn = 1:2)", "cell": {"name": "cell 2, site 108", "atoms_with_no_defect": "Ga24 Zn48 O84", "side_Å": 12.45, "film's_density_g/cm³": 5.14}, "charge": "0", "metals_about_the_vacant_site_in_the_perfect_film": "Ga2Zn2", "atoms_within_4_Å_of_the_defect_or_described_below,_by_their_numbers_in_this_cell,_xyz_in_Å": "the vacant site: 0.00 0.00 0.00; Ga 22: 0.21 -0.08 1.62; Ga 17: 1.09 1.32 -0.15; O 97: -1.26 -1.39 1.78; Zn 33: -2.43 -0.89 -0.02; O 88: -2.41 1.04 0.10; Zn 52: 0.44 -2.47 -1.19; O 118: 2.82 0.54 -0.34; O 90: 1.75 -0.69 2.38; O 132: -0.47 1.46 2.62; O 146: 1.08 2.30 -1.71; O 131: 0.96 -2.85 0.61; O 145: -1.49 -2.41 -1.33; O 106: 1.47 -1.39 -2.40; Zn 34: -1.86 2.38 1.36; O 112: 1.48 2.85 1.05; O 135: -1.54 1.17 -2.95; Ga 6: 3.05 -0.64 -1.68; Ga 11: -0.60 -3.19 1.47; Zn 68: -2.75 1.86 -1.62; Zn 48: 3.40 0.11 1.48; Ga 19: -0.05 2.21 -3.15", "about_this_form": ["The film doesn't go back once this defect is undone, so its changes include a lasting rearrangement."], "O": "atom 97", "is": "the most changed O within 4 Å", "neighbours_(and_how_many_O_each_metal_has)": "Ga at 1.95 Å (4 O), Ga at 1.95 Å (4 O), Ga at 1.97 Å (3 O), Zn at 2.20 Å (4 O)", "from_the_defect_Å": 2.59, "in_the_perfect_film": "Ga at 1.84 Å (4 O), Ga at 1.89 Å (4 O), Ga at 1.90 Å (4 O)", "moved_from_there_Å": 0.33, "initial-state_shift_in_r²SCAN_eV": 1.15, "of_which_the_change_from_the_perfect_film_eV": 0.76, "absorption_in_the_perfect_film": {"cross-section_in_Mb_at_every_0.5_eV_from_528_eV": {"r²SCAN, whole hole": "0.00 0.00 0.00 0.00 0.00 0.00 0.00 0.01 0.03 0.10 0.20 0.34 0.57 0.94 1.19 1.17 1.01 1.00 1.15 1.29 1.28 1.17 0.94 0.65 0.47 0.42 0.42 0.40 0.38 0.35 0.32 0.30 0.27 0.26 0.28 0.30 0.31 0.34 0.36 0.37 0.38", "r²SCAN, half a hole": "0.00 0.00 0.00 0.00 0.00 0.00 0.00 0.02 0.06 0.11 0.17 0.24 0.41 0.67 0.90 0.98 0.93 0.98 1.17 1.38 1.51 1.61 1.45 1.02 0.75 0.70 0.67 0.62 0.54 0.47 0.41 0.36 0.34 0.34 0.35 0.36 0.38 0.39 0.40 0.42 0.42", "LAK, whole hole": "0.00 0.00 0.00 0.00 0.00 0.00 0.00 0.01 0.04 0.10 0.20 0.33 0.56 0.93 1.16 1.15 1.01 1.04 1.15 1.22 1.20 1.11 0.91 0.63 0.44 0.39 0.39 0.39 0.37 0.34 0.31 0.28 0.26 0.26 0.28 0.30 0.32 0.34 0.35 0.37 0.38"}, "peaks_in_eV_(and_Mb)": {"r²SCAN, whole hole": "535.2 (1.21), 537.7 (1.30)", "r²SCAN, half a hole": "535.4 (0.98), 538.5 (1.61)", "LAK, whole hole": "535.2 (1.18), 537.6 (1.22)"}, "edge_eV": {"r²SCAN, whole hole": 533.19, "r²SCAN, half a hole": 533.54, "LAK, whole hole": 533.21}, "mean_energy_eV": {"r²SCAN, whole hole": 538.77, "r²SCAN, half a hole": 539.3, "LAK, whole hole": 538.77}}, "absorption_with_the_defect": {"cross-section_in_Mb_at_every_0.5_eV_from_528_eV": {"r²SCAN, whole hole": "0.00 0.00 0.00 0.00 0.00 0.00 0.00 0.00 0.01 0.05 0.13 0.35 0.81 1.31 1.49 1.53 1.48 1.21 0.97 0.88 0.86 0.84 0.76 0.62 0.50 0.44 0.39 0.34 0.29 0.27 0.28 0.31 0.33 0.32 0.30 0.30 0.32 0.32 0.30 0.30 0.32", "r²SCAN, half a hole": "0.00 0.00 0.00 0.00 0.00 0.00 0.00 0.01 0.04 0.08 0.16 0.35 0.64 0.93 1.19 1.45 1.58 1.53 1.36 1.19 1.15 1.18 1.07 0.88 0.74 0.65 0.54 0.46 0.39 0.37 0.38 0.40 0.39 0.37 0.36 0.38 0.38 0.34 0.33 0.35 0.37", "LAK, whole hole": "0.00 0.00 0.00 0.00 0.00 0.00 0.00 0.00 0.02 0.06 0.14 0.37 0.85 1.32 1.47 1.51 1.42 1.13 0.92 0.84 0.81 0.78 0.71 0.60 0.49 0.42 0.38 0.34 0.29 0.27 0.28 0.30 0.32 0.31 0.29 0.29 0.32 0.32 0.30 0.29 0.31"}, "peaks_in_eV_(and_Mb)": {"r²SCAN, whole hole": "535.6 (1.53)", "r²SCAN, half a hole": "536.1 (1.59)", "LAK, whole hole": "535.5 (1.51)"}, "edge_eV": {"r²SCAN, whole hole": 533.33, "r²SCAN, half a hole": 533.29, "LAK, whole hole": 533.29}, "mean_energy_eV": {"r²SCAN, whole hole": 538.43, "r²SCAN, half a hole": 538.8, "LAK, whole hole": 538.4}}, "change_from_the_perfect_film_eV": {"edge": {"r²SCAN, whole hole": 0.14, "r²SCAN, half a hole": -0.25, "LAK, whole hole": 0.08}, "mean energy": {"r²SCAN, whole hole": -0.34, "r²SCAN, half a hole": -0.49, "LAK, whole hole": -0.36}}, "run_times": ["r²SCAN ground state, with core levels and field gradients, in VASP, 2 runs (155 to 156 atoms): 422 to 499 s each on 16 vCPUs (Intel Xeon).", "r²SCAN single point with a core hole, and its absorption at that density, in VASP, 2 runs (155 to 156 atoms): 978 to 1,515 s each on 16 vCPUs (AMD EPYC, Intel Xeon).", "r²SCAN single point with half a core hole, and its absorption at that density, in VASP, 2 runs (155 to 156 atoms): 1,158 to 1,377 s each on 16 vCPUs (AMD EPYC, Intel Xeon).", "LAK single point with a core hole, and its absorption at that density, in VASP, 2 runs (155 to 156 atoms): 1,508 to 1,706 s each on 16 vCPUs (AMD EPYC, Intel Xeon).", "LAK ground state, with core levels and field gradients, in VASP, 2 runs (155 to 156 atoms): 324 to 387 s each on 16 vCPUs (AMD EPYC, Intel Xeon)."]}